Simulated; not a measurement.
{"formula": "C", "crystal": "diamond", "space_group": "Fd-3m", "property": "how much a point defect lowers the lattice thermal conductivity", "of": {"defect": "La on C's site", "site": "8a (0.125, 0.125, 0.125)", "charge": 0, "unpaired_electrons": 1, "guest's_distance_from_that_site_in_r²SCAN_Å": 0.21, "masses_amu": {"La": 138.9, "C": 12.0}, "1e20_per_cm3_as_percent_of_the_atoms": 0.056}, "series": ["Defects on C's site in diamond, at a charge of 0, as scatterers of heat", "La on C's site in diamond, at each charge, as a scatterer of heat", "La on C's site in different crystals, at a charge of 0, as a scatterer of heat"], "method": {"programs": "VASP 6.6.1 for the forces, phono3py 4.13 for three-phonon scattering and the Boltzmann equation, FourPhonon 1.3 for four-phonon scattering, and our own scripts for the sum over the three lowest branches, isotope scattering (by Tamura's formula), relaxations, force constants and T-matrix", "steps": ["The defect's spin and starting structure were taken from a separate search of ours in VASP, among several structures. By that search's energies in r²SCAN, set against HSE06's band edges, this is its stable charge for Fermi levels from 2.25 to 2.91 eV above the valence-band top, in a gap of 5.3 eV.", "It was relaxed in r²SCAN in supercells of 64 and 216 sites, and from r²SCAN's structure in HSE06 and in PBEsol in 64, each at that method's own lattice constants, with its spin held. Since one k-point can distort a defect in the small supercell, r²SCAN relaxed it there with 4 symmetric ones, and the force that one alone then leaves was taken out of the other two methods' relaxations. Its distances and stretching constants are given for the large supercell in r²SCAN, and for the small one in the other two. ", "In each of those, force constants were calculated for the guest and its first neighbours, and for any far-moved or spin-bearing atoms and their neighbours, by moves of ±0.02 Å, with symmetry used for equivalent atoms. HSE06 and PBEsol take the change from the small supercell to the large one from r²SCAN. Further out, to about 7 Å, the change in the force constants comes from the defect's strain and the pure crystal's third-order constants.", "Each phonon's rate of scattering is the T-matrix's, which holds to all orders for one defect in an endless crystal (after Mingo and others, 2010). It's averaged over the defect's orientations, multiplied by the concentration, and added to the phonon's other rates. A rate that is given for a frequency is a weighted mean over the phonons within about 12% of it, each scaled to it as the fourth power (or within about 20% and as the square, for the pure crystal's). So near a sharp resonance it can be far from the rate at that very frequency. Mass and bonds interfere, so their separate parts don't add up to the whole. A resonance here is a frequency at which one scattering channel's phase shift rises through an odd multiple of π/2, where that channel scatters as strongly as it can. It may be sharp or very broad, and is counted only if the shift goes on by at least 0.1π before it falls back. The shifts are found with the crystal's spectrum smoothed over about 0.2% of its highest frequency, so a resonance that needs a sharper feature of that spectrum, such as a flat band's edge, isn't counted. In 200 tests on coarser grids of frequencies and wavevectors, 96% gave the same result within 3%. In the others the lowest resonance moved by up to 60%, or was found on only one grid.", "The pure crystal was relaxed in each method, at 0 K and with no thermal expansion. HSE06's was relaxed in r²SCAN with the hybrid's change in the forces and stress added, as found in a supercell of 64 atoms.", "Its harmonic force constants come from moving each atom by ±0.02 Å, in r²SCAN in a supercell of 216 atoms. HSE06's and PBEsol's are those, plus the method's own difference from r²SCAN in 64 atoms. Each supercell has one k-point, away from Γ, and a cutoff of 420 eV.", "Its third- and fourth-order constants were fitted to the forces in small, randomly shaken supercells, in r²SCAN and in PBEsol. HSE06 has no fit of its own. It takes r²SCAN's, with the third order multiplied by 1.06, the ratio of the two methods' cubic forces in one shaken supercell.", "The conductivity is the lattice's alone, with three-phonon, four-phonon and natural isotope scattering, and is a mean over directions unless one is named. Relaxation times were summed over a mesh of 29,791 wavevectors, except in the three lowest branches, which our own script summed over 6,000 distinct ones that crowd towards Γ. There the three- and four-phonon rates are interpolated, with the three-phonon ones near Γ calculated on meshes two and four times as fine. For longer waves than were calculated, both are taken to fall as the square of the frequency. What the full solution of the Boltzmann equation adds to the relaxation times' result was taken from a mesh of 9,261 wavevectors, and the tunnelling between branches was added."], "known_error": "This method missed our pass mark against measurements at 300 K. For 11 impurities that give few free carriers, r²SCAN's added thermal resistivity is typically off by a factor of 1.6, either way, where the mark was 1.5. The worst three are off by 2.5 to 3, and the conductivity itself typically by 22%. Of 21 pairs of their samples that differ clearly, 15 are in the right order. A twelfth impurity gave no result. The change in the force constants is cut off beyond the nearest atoms, in every method alike. Against r²SCAN's own forces for a frozen sound wave, on ten dopants, that put the bonds' part of the scattering off by about 10% in the middle of the acoustic band, and by a typical factor of 1.5 (2.7 at worst) at the lowest frequencies tested, either way. Against published calculations of 12 defects, r²SCAN's added resistivity is within 40% for nine. For three shallow dopants it's about two to four times smaller than theirs, which we haven't explained."}, "results": {"r²SCAN": {"mean_conductivity_at_300_K_W_per_m_K": {"pure": 2250, "1e17 per cm³": 2210, "1e18 per cm³": 2010, "1e19 per cm³": 1250, "1e20 per cm³": 357, "1e21 per cm³": 82.7}, "defects_per_cm3_that_lower_it_by": {"a tenth": 9.2e+17, "half": 1.3e+19}, "with_1e20_defects_per_cm3": {"fall_at_300_K_percent": 84, "added_thermal_resistivity_at_300_K_m_K_per_kW": 2.4, "conductivity_at_300_K_with_part_of_the_scattering_W_per_m_K": {"the change of mass alone": 502, "the change of the bonds alone": 527}, "other_conductivities_W_per_m_K": {"at 200 K": {"pure": 4770, "with_defects": 450}, "at 400 K": {"pure": 1540, "with_defects": 343}, "at 600 K": {"pure": 964, "with_defects": 319}, "with boundaries that limit free paths to 20 nm, at 300 K": {"pure": 77.9, "with_defects": 57.4}, "with boundaries that limit free paths to 100 nm, at 300 K": {"pure": 314, "with_defects": 140}, "with boundaries that limit free paths to 1000 nm, at 300 K": {"pure": 1220, "with_defects": 234}}, "below_which_half_of_the_heat_is_carried_by_relaxation_times_at_300_K": {"frequency_THz": {"pure": 14}, "free_path_nm": {"pure": 500}}, "mean_scattering_rates_of_phonons_at_300_K_per_ns": {"4 THz": {"by_the_defects": 200, "by_their_mass_alone": 10, "by_their_bonds_alone": 1.0, "in_the_pure_crystal": 4.3}, "6 THz": {"by_the_defects": 510, "by_their_mass_alone": 290, "by_their_bonds_alone": 6.2, "in_the_pure_crystal": 8.7}, "8 THz": {"by_the_defects": 71, "by_their_mass_alone": 610, "by_their_bonds_alone": 27, "in_the_pure_crystal": 13}, "12 THz": {"by_the_defects": 83, "by_their_mass_alone": 91, "by_their_bonds_alone": 330, "in_the_pure_crystal": 19}, "16 THz": {"by_the_defects": 160, "by_their_mass_alone": 57, "by_their_bonds_alone": 200, "in_the_pure_crystal": 21}, "24 THz": {"by_the_defects": 170, "by_their_mass_alone": 76, "by_their_bonds_alone": 150, "in_the_pure_crystal": 40}}}, "lowest_resonance": {"frequency_THz": 4.5}, "the_guest's_neighbours": [{"to": "1 C", "distance_Å": 1.97, "stretching_constant_eV_per_Å2": 23.6}, {"to": "3 C", "distance_Å": 2.06, "stretching_constant_eV_per_Å2": 22.1}], "C's_neighbours_in_the_pure_crystal": [{"to": "4 C", "distance_Å": 1.54, "stretching_constant_eV_per_Å2": 13.8}], "principal_stiffnesses_against_moving_that_atom_alone_eV_per_Å2": {"La": [31.4, 31.4, 55.1], "C in the pure crystal": [46.2, 46.2, 46.2]}}, "HSE06": {"mean_conductivity_at_300_K_W_per_m_K": {"pure": 2510, "1e17 per cm³": 2460, "1e18 per cm³": 2220, "1e19 per cm³": 1360, "1e20 per cm³": 387, "1e21 per cm³": 89.5}, "defects_per_cm3_that_lower_it_by": {"a tenth": 8.1e+17, "half": 1.2e+19}, "with_1e20_defects_per_cm3": {"fall_at_300_K_percent": 85, "added_thermal_resistivity_at_300_K_m_K_per_kW": 2.2, "conductivity_at_300_K_with_part_of_the_scattering_W_per_m_K": {"the change of mass alone": 532, "the change of the bonds alone": 617}, "other_conductivities_W_per_m_K": {"at 200 K": {"pure": 5440, "with_defects": 488}, "at 400 K": {"pure": 1700, "with_defects": 372}, "at 600 K": {"pure": 1060, "with_defects": 350}, "with boundaries that limit free paths to 20 nm, at 300 K": {"pure": 79.3, "with_defects": 59.2}, "with boundaries that limit free paths to 100 nm, at 300 K": {"pure": 323, "with_defects": 146}, "with boundaries that limit free paths to 1000 nm, at 300 K": {"pure": 1300, "with_defects": 247}}, "below_which_half_of_the_heat_is_carried_by_relaxation_times_at_300_K": {"frequency_THz": {"pure": 14}, "free_path_nm": {"pure": 580}}, "mean_scattering_rates_of_phonons_at_300_K_per_ns": {"4 THz": {"by_the_defects": 150, "by_their_mass_alone": 9.3, "by_their_bonds_alone": 0.84, "in_the_pure_crystal": 3.3}, "6 THz": {"by_the_defects": 400, "by_their_mass_alone": 240, "by_their_bonds_alone": 4.9, "in_the_pure_crystal": 6.9}, "8 THz": {"by_the_defects": 93, "by_their_mass_alone": 710, "by_their_bonds_alone": 21, "in_the_pure_crystal": 11}, "12 THz": {"by_the_defects": 79, "by_their_mass_alone": 96, "by_their_bonds_alone": 290, "in_the_pure_crystal": 17}, "16 THz": {"by_the_defects": 160, "by_their_mass_alone": 59, "by_their_bonds_alone": 200, "in_the_pure_crystal": 19}, "24 THz": {"by_the_defects": 160, "by_their_mass_alone": 75, "by_their_bonds_alone": 150, "in_the_pure_crystal": 38}}}, "lowest_resonance": {"frequency_THz": 4.5}, "the_guest's_neighbours": [{"to": "1 C", "distance_Å": 1.94, "stretching_constant_eV_per_Å2": 19.2}, {"to": "3 C", "distance_Å": 2.04, "stretching_constant_eV_per_Å2": 23.5}], "C's_neighbours_in_the_pure_crystal": [{"to": "4 C", "distance_Å": 1.53, "stretching_constant_eV_per_Å2": 15.6}], "principal_stiffnesses_against_moving_that_atom_alone_eV_per_Å2": {"La": [31.8, 31.8, 61.9], "C in the pure crystal": [48.9, 48.9, 48.9]}}, "PBEsol": {"mean_conductivity_at_300_K_W_per_m_K": {"pure": 2220, "1e17 per cm³": 2180, "1e18 per cm³": 1990, "1e19 per cm³": 1260, "1e20 per cm³": 364, "1e21 per cm³": 82.4}, "defects_per_cm3_that_lower_it_by": {"a tenth": 9.4e+17, "half": 1.4e+19}, "with_1e20_defects_per_cm3": {"fall_at_300_K_percent": 84, "added_thermal_resistivity_at_300_K_m_K_per_kW": 2.3, "conductivity_at_300_K_with_part_of_the_scattering_W_per_m_K": {"the change of mass alone": 502, "the change of the bonds alone": 524}, "other_conductivities_W_per_m_K": {"at 200 K": {"pure": 4770, "with_defects": 454}, "at 400 K": {"pure": 1510, "with_defects": 350}, "at 600 K": {"pure": 934, "with_defects": 324}, "with boundaries that limit free paths to 20 nm, at 300 K": {"pure": 79.5, "with_defects": 59.1}, "with boundaries that limit free paths to 100 nm, at 300 K": {"pure": 319, "with_defects": 145}, "with boundaries that limit free paths to 1000 nm, at 300 K": {"pure": 1210, "with_defects": 243}}, "below_which_half_of_the_heat_is_carried_by_relaxation_times_at_300_K": {"frequency_THz": {"pure": 14}, "free_path_nm": {"pure": 490}}, "mean_scattering_rates_of_phonons_at_300_K_per_ns": {"4 THz": {"by_the_defects": 630, "by_their_mass_alone": 11, "by_their_bonds_alone": 1.2, "in_the_pure_crystal": 4.1}, "6 THz": {"by_the_defects": 380, "by_their_mass_alone": 360, "by_their_bonds_alone": 7.7, "in_the_pure_crystal": 8.2}, "8 THz": {"by_the_defects": 59, "by_their_mass_alone": 510, "by_their_bonds_alone": 38, "in_the_pure_crystal": 13}, "12 THz": {"by_the_defects": 82, "by_their_mass_alone": 85, "by_their_bonds_alone": 310, "in_the_pure_crystal": 19}, "16 THz": {"by_the_defects": 160, "by_their_mass_alone": 57, "by_their_bonds_alone": 190, "in_the_pure_crystal": 22}, "24 THz": {"by_the_defects": 160, "by_their_mass_alone": 80, "by_their_bonds_alone": 140, "in_the_pure_crystal": 42}}}, "lowest_resonance": {"frequency_THz": 4.3}, "the_guest's_neighbours": [{"to": "1 C", "distance_Å": 1.97, "stretching_constant_eV_per_Å2": 16.3}, {"to": "3 C", "distance_Å": 2.05, "stretching_constant_eV_per_Å2": 22.0}], "C's_neighbours_in_the_pure_crystal": [{"to": "4 C", "distance_Å": 1.54, "stretching_constant_eV_per_Å2": 14.2}], "principal_stiffnesses_against_moving_that_atom_alone_eV_per_Å2": {"La": [29.8, 29.8, 52.1], "C in the pure crystal": [45.1, 45.1, 45.1]}}}, "agreement": "At 300 K, 1e20 of these defects per cm³ lower the mean conductivity by 84% in r²SCAN, 85% in HSE06 and 84% in PBEsol. So the methods agree closely on the added resistivity, whose largest value is 1.08 times the smallest. Beside that of the C that it replaces, the guest's mean stiffness is 15% lower in r²SCAN, 14% lower in HSE06 and 18% lower in PBEsol. In every method the changes of mass and of the bonds scatter about equally. The lowest resonance is at 4.5 THz in r²SCAN, 4.5 THz in HSE06 and 4.3 THz in PBEsol.", "structure": {"host": {"cell_in_Å": {"r²SCAN": {"a": 3.561}, "HSE06": {"a": 3.543}, "PBEsol": {"a": 3.555}}, "sites_in_r²SCAN": [["C", "8a", 0.125, 0.125, 0.125]], "origin_choice": 2, "starting_structure": "a measured one from the Crystallography Open Database"}, "the_guest's_place_in_r²SCAN_as_fractions_of_the_cell": [0.092, 0.158, 0.158], "nearby_atoms_in_r²SCAN_in_Å_from_the_guest_with_x_along_a_and_y_in_the_plane_of_a_and_b": [["La", 0.0, 0.0, 0.0], ["C", -1.14, 1.14, 1.14], ["C", 1.29, -1.29, 0.97], ["C", 1.29, 0.97, -1.29], ["C", -0.97, -1.29, -1.29], ["C", 0.05, 1.76, 1.76], ["C", -1.76, -0.05, 1.76], ["C", -1.76, 1.76, -0.05], ["C", -1.7, -1.95, -0.16], ["C", 1.95, 1.7, -0.16], ["C", 0.16, 1.7, -1.95], ["C", -1.7, -0.16, -1.95], ["C", 0.16, -1.95, 1.7], ["C", 1.95, -0.16, 1.7]]}, "notes": {"on all the methods": ["These values are for this defect alone, spread at random, with no clusters or precipitates. The higher concentrations may be far more than the crystal can dissolve.", "Scattering by the defect's spin, or by its hopping between equivalent distortions, is left out.", "Spin–orbit coupling is left out.", "In r²SCAN, the added resistivity at 1e20 per cm³ changes by 1.2% without the finest mesh of wavevectors, by relaxation times.", "The pure crystal's own force constants and scattering rates were calculated once beforehand, in 65 core-hours, which the runs below leave out."], "on PBEsol": ["Its highest filled level lies only 0.40 eV below the lowest empty one of that spin. The force constants are sensitive to that gap, and phonons may also scatter by exciting the electrons, which is left out."]}, "run_times": ["r²SCAN relaxation in VASP, 2 runs (64 to 216 atoms): 405 to 1,159 s each on 32 vCPUs (AMD EPYC).", "r²SCAN relaxation in VASP (64 atoms): 66 s on 16 vCPUs (AMD EPYC).", "r²SCAN force constants in VASP (64 atoms): 1,770 s on 16 vCPUs (AMD EPYC).", "the change in the force constants, and the supercell's stability, 4 runs: 1 to 2 s each on 4 vCPUs (AMD EPYC, Intel Xeon).", "r²SCAN force constants in VASP, 6 runs (216 atoms): 965 to 1,545 s each on 32 vCPUs (AMD EPYC, Intel Xeon).", "the T-matrix, and the Boltzmann equation in phono3py, 3 runs: 331 to 362 s each on 16 vCPUs (AMD EPYC).", "the scattering's phase shifts, for any resonances, 3 runs: 110 to 120 s each on 16 vCPUs (AMD EPYC).", "HSE06 relaxation in VASP (64 atoms): 360 s on 16 vCPUs (Intel Xeon).", "HSE06 single point, with the orbitals' phases, in VASP (64 atoms): 205 s on 16 vCPUs (AMD EPYC).", "HSE06 force constants in VASP (64 atoms): 5,912 s on 16 vCPUs (Intel Xeon).", "PBEsol relaxation in VASP (64 atoms): 63 s on 16 vCPUs (AMD EPYC).", "PBEsol force constants in VASP (64 atoms): 1,083 s on 16 vCPUs (AMD EPYC)."]}